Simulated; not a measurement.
{"formula": "LiYb2Cl5", "space_group": "C2/c", "property": "spin–orbit splittings at the band edges", "method": {"name": "r²SCAN with spin–orbit coupling", "program": "dft", "known_error": "In our tests on 11 semiconductors with no atom heavier than tellurium, r²SCAN's split-off energies were typically 5% under the measured ones (in Carrier and Wei, arXiv:cond-mat/0403409), while its gaps are usually too narrow, and its spin splittings have had only one test against measurement (Sakano et al., arXiv:1205.3005)."}, "notes": ["The bands, and so the gap, were made self-consistent with spin–orbit coupling, with no atom moved.", "The crystal has an inversion, which with time reversal keeps every level twofold, so no band's spins are split.", "Coordinates of k are in the reciprocal axes of the conventional cell.", "The remaining notes are on the crystal's structure and ground state.", "r²SCAN binds trivalent Yb too weakly, by about 0.6 eV for each Yb atom beyond its usual error, and divalent YbCl₂ by 0.4, in our tests against measurement.", "r²SCAN puts ytterbium's filled 4f states too high, so the real gap may be much wider than r²SCAN's.", "With spin–orbit coupling a gap in r²SCAN is usually too narrow, so it needn't be nearer the real one than the gap without."], "structure": {"cell": {"a": 15.224, "b": 6.469, "c": 7.112, "beta": 95.66}, "sites": [["Li", "4c", 0.25, 0.25, 0], ["Yb", "8f", 0.1036, 0.2257, 0.5697], ["Cl", "4e", 0, 0.0681, 0.25], ["Cl", "8f", 0.0915, 0.3812, 0.925], ["Cl", "8f", 0.219, 0.0727, 0.3159]], "relaxed_in": "r²SCAN", "starting_structure": "a calculated one from the Materials Project"}, "values": {"r²SCAN_gap_without_the_coupling_eV": 1.59, "r²SCAN_gap_with_the_coupling_eV": 1.03, "valence_top_at": "zone-boundary point k = (0.5, 0.5, 0)", "conduction_bottom_at": "Γ", "valence_spin_splitting_meV": 0, "valence_spin_splitting_coefficient_α_eV_Å": 0, "conduction_spin_splitting_meV": 0, "conduction_spin_splitting_coefficient_α_eV_Å": 0}, "ground_state": {"method": "r²SCAN", "program": "dft", "energy_above_hull_meV_per_atom": 6, "magnetic_order": "none"}, "notes_on_the_results": {"notes": ["Without the coupling, neither edge is a threefold level that lies clear of the other bands, so no split-off energy is given."]}, "run_times": {"this_property": ["r²SCAN+SOC single point with band energies (16 atoms, 36 k-points, with a search for the band edges over many further k-points): 6.3 min on 16 vCPUs (AMD EPYC)."]}}